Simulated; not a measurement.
{"formula": "K3SmAs2S8", "space_group": "C2/c", "property": "the gap in a hybrid whose share of exact exchange follows the crystal's screening", "method": {"name": "a dielectric-dependent hybrid, starting from the crystal as relaxed in r²SCAN+rVV10", "program": "dft", "run_in": "DD-r²SCANH", "in_general": "DD-r²SCANH is r²SCAN with a share 1/ε∞ of exact exchange at every range. Elements beyond Ni bring spin–orbit coupling, except beside some lanthanides. Zero-point motion, narrowing wide gaps by up to 1 eV, is omitted. Allowing for both, over 39 solids (Riemelmoser et al., 2026, Nat. Commun. 17, 8323) its mean error was 0.1 eV for gaps under 4.5 eV and 0.4 above. HSE06 rivals it only below 2 eV. The DFT code gives the permittivity and the levels, and our own scripts find the band edges among them.", "caveats": ["This hybrid has no fitted number, but its authors chose r²SCAN as its base by agreement with measured band gaps, and this crystal may have been among those compared.", "Our PAW files hold the 4f electrons of Sm in the core, as those of a trivalent ion, so its 4f moments and levels are left out unless a method treats that shell by name."]}, "notes": ["The 4f electrons of Sm are held in the core, so this is the gap between the other bands, and any 4f level inside it is missed. The hybrid's stated error wasn't measured on such crystals.", "The DFT code can't include spin–orbit coupling with that core."], "values": {"band_gap_by_DD-r²SCANH_in_eV": 3.64, "excess_of_the_least_direct_gap_over_the_band_gap_by_DD-r²SCANH_in_eV": 0.15, "electronic_permittivity_by_r²SCAN": 4.05}, "structure": {"cell": {"a": 10.365, "b": 18.595, "c": 8.753, "beta": 116.46}, "sites": [["K", "4a", 0, 0, 0], ["K", "4e", 0, 0.2362, 0.25], ["K", "4e", 0, 0.4957, 0.25], ["Sm", "4e", 0, 0.7435, 0.25], ["As", "8f", 0.219, 0.3785, 0.1047], ["S", "8f", 0.0118, 0.3576, 0.5161], ["S", "8f", 0.1833, 0.1755, 0.6488], ["S", "8f", 0.2005, 0.1714, 0.0618], ["S", "8f", 0.2456, 0.0085, 0.872]], "relaxed_in": "r²SCAN+rVV10", "starting_structure": "a measured one from the Crystallography Open Database"}, "notes_on_the_results": {"notes": ["The DFT code calculated the crystal as relaxed in r²SCAN+rVV10, with no atom moved, in the dielectric-dependent hybrid DD-r²SCANH, which here is r²SCAN with 24.7% exact exchange at every range.", "That share is the inverse of the electronic permittivity, which by perturbation theory in r²SCAN is 4.05, the mean of the principal values 3.52, 4.29 and 4.33.", "Band gap in DD-r²SCANH, without spin–orbit coupling: 3.64 eV, indirect, from the zone-boundary point k = (0, 1, 0) to Γ. The least direct gap is 3.79 eV, at the zone-boundary point k = (0, 1, 0). Here k is in the reciprocal axes of the conventional cell."]}, "run_times": {"this_calculation": ["r²SCAN DFPT permittivity and Born charges with their ground state (28 atoms, 3×3×3 k-mesh, 4×4×4 k-mesh for the field's response in a reduced basis): 4.9 min on 16 vCPUs (AMD EPYC).", "r²SCAN-based global hybrid single point with band energies (28 atoms, 12 k-points, bands at 3 k-points): 91 s on 32 vCPUs (AMD EPYC).", "Together these used 2.1 vCPU-hours."]}}